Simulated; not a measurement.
{"formula": "Am2Bi", "space_group": "I4/mmm", "property": "relaxed structure and formation energy", "method": {"name": "r²SCAN+rVV10", "program": "dft", "known_error": "On compounds of Pa to Cm in our tests, with or without rVV10, it missed over 50 measured formation enthalpies by 0.07 to 0.08 eV per atom and 147 volumes by 2.2% on average."}, "notes": ["DFT took every step of the relaxation. No distortion of lower symmetry was looked for, except any that an order of spins or orbitals brings, so the crystal may be unstable against one.", "The values with spin–orbit coupling rest on a further run, with no atom moved and the spins started along c. All the others leave it out. With Pa to Cm we haven't tested the coupling's effect on the formation energy against measurement, and it can differ much between functionals and between programs.", "The hull is built from a list of measured and predicted phases of these elements, in the same method. Most of those were relaxed by a learned potential and then loosely by DFT, which in a few left the potential's cell as it was.", "In our tests the cohesive energies of Th to Cm missed by up to 1 eV per atom.", "Without spin–orbit coupling, which lowers free atoms of Tl, Pb, Bi and Po, the cohesive energy is too high.", "The density takes Am's mass number as 243.", "The states at the Fermi level are averaged over about 0.1 eV.", "A label such as Am1 counts that element's sites, in the structure's order.", "Our list of phases has no other structure of this formula, so none was compared.", "Nearly all the compounds of Am from which the hull is built are copies of like elements' compounds, so a missing competing phase is likelier than usual.", "A partly filled 5f shell has several states in r²SCAN, and a calculation can end in one that is up to 0.1 eV per atom above the lowest, with another gap and another ranking of the magnetic orders. In our tests, r²SCAN's volumes for metals with moments on americium ran from 4 to 15% too large. In our tests against measurement, r²SCAN bound trivalent americium too weakly, by about 0.8 eV for each Am atom, and tetravalent by 0.4. So it can make americium divalent where it really isn't.", "The moments on americium are the spins alone, without the orbital moment. In trivalent americium, the usual kind, the orbital moment cancels the spin, so americium may really have no moment.", "Americium has no stable isotope, so this crystal is radioactive.", "DFT can miss strong correlation in the 5f bands of americium, so the real states at the Fermi level may be quite different.", "r²SCAN+rVV10 can give a metal moments that are too large, or that the real one lacks, and can choose the wrong order."], "caution": "Some of these results are doubtful; see the notes after them.", "structure": {"cell": {"a": 4.714, "c": 17.371}, "sites": [["Am", "4c", 0, 0.5, 0], ["Am", "4e", 0, 0, 0.1717], ["Bi", "4e", 0, 0, 0.36]], "relaxed_in": "r²SCAN+rVV10", "before_relaxation": {"source": "a guess, made by putting other elements into another crystal's structure, with its cell estimated from like compounds, by learned potentials and a fit to DFT's volumes", "space_group": "I4/mmm", "cell": {"a": 4.627, "c": 18.276}, "sites": [["Am", "4c", 0, 0.5, 0], ["Am", "4e", 0, 0, 0.179], ["Bi", "4e", 0, 0, 0.3607]]}}, "values": {"formation_energy_eV_per_atom": -0.769, "energy_above_hull_meV_per_atom": 0, "cohesive_energy_eV_per_atom": 3.37, "band_gap_eV": 0.0, "states_at_fermi_level_per_eV_per_atom": 0.55, "unenhanced_sommerfeld_coefficient_mJ_per_K2_per_mol_of_atoms": 1.29, "density_g_per_cm3": 11.96, "volume_Å3_per_atom": 32.17, "magnetic_order": "ferromagnetic", "kind_of_order_is_decided_in_this_method": true, "net_moment_μB_per_formula_unit": 14.63, "formation_energy_with_spin_orbit_eV_per_atom": -0.716, "band_gap_with_spin_orbit_eV": 0.0, "states_at_fermi_level_with_spin_orbit_per_eV_per_atom": 0.99, "dimensions_of_bonding": 3, "is_polar": false, "nearest_neighbours_Å": {"Am–Bi": 3.27, "Am–Am": 3.33}, "neighbours": {"Am1": "8 Am (4 at 3.33 and 4 at 3.80 Å) and 4 Bi at 3.39 Å [cuboctahedron]", "Am2": "5 Bi (1 at 3.27 and 4 at 3.38 Å) and 4 Am at 3.80 Å", "Bi": "9 Am (1 at 3.27, 4 at 3.38 and 4 at 3.39 Å)"}, "lowest_mixture_of_other_formulas": [{"formula": "Am5Bi3", "space_group": "P6_3/mcm", "share_of_atoms": 0.667, "formation_energy_eV_per_atom": -0.832, "structure_is_by_analogy": true}, {"formula": "Am3Bi", "space_group": "P6_3/mmc", "share_of_atoms": 0.333, "formation_energy_eV_per_atom": -0.575, "structure_is_by_analogy": true}], "energy_above_that_mixture_meV_per_atom": -22}, "notes_on_the_results": {"notes": ["The formation energy is relative to double hcp Am (antiferromagnetic in r²SCAN+rVV10, unlike the real metal) and rhombohedral Bi.", "The relaxed crystal is itself among the listed phases, one built by analogy with a form of Nd₂Bi.", "Spin–orbit coupling's change in the states at the Fermi level is so large that it may come from a sharp peak in the density of states, and is then unreliable."]}, "run_times": {"relaxation_and_ground_state": ["r²SCAN+rVV10 single point, 7 runs (6 atoms, spin-polarised): from 34 s to 2.3 min (both of those: 243 k-points, light settings) on 4 vCPUs (Intel Xeon), summing to 6.9 min.", "r²SCAN+rVV10 single point, 10 runs (spin-polarised): from 27 s (6 atoms, 512 k-points) to 66 s (24 atoms, 64 k-points, light settings) on 16 vCPUs (Intel Xeon), summing to 7.0 min.", "r²SCAN+rVV10 relaxation, 2 runs (spin-polarised): 54 s (6 atoms, 243 k-points, 6 steps) and 2.2 min (12 atoms, 128 k-points, 5 steps) on 16 vCPUs (Intel Xeon).", "r²SCAN+rVV10 single point with band energies (6 atoms, 512 k-points, bands at 127 k-points, spin-polarised): 58 s on 16 vCPUs (Intel Xeon).", "r²SCAN+rVV10 single point with density of states (6 atoms, 147 k-points, 1,176-point k-mesh for the density of states, spin-polarised): 31 s on 16 vCPUs (Intel Xeon).", "r²SCAN+rVV10+SOC single point with density of states (6 atoms, 147 k-points, 1,176-point k-mesh for the density of states): 2.9 min on 16 vCPUs (Intel Xeon).", "Together these used 4.3 vCPU-hours."]}}